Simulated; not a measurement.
{"formula": "Ti4O7", "space_group": "P-1", "property": "relaxed structure and ground state", "method": {"name": "BLYP", "program": "dft", "in_general": "The crystal is relaxed with density functional theory in a plane-wave PAW code, using BLYP, a GGA functional, with spin. DFT starts from a learned potential's guess (PET-MAD or PET-OMat) where that lies near the starting structure, and from the starting structure too where the guess goes far. A few collinear magnetic orders are tried wherever a moment survives, and the relaxation keeps the starting symmetry unless such an order lowers it. All this is at 0 K, for perfectly ordered crystals, without zero-point energy, spin–orbit coupling, a Hubbard U or long-range dispersion forces.", "caveats": ["The ground state's runs didn't search the filling of the open d or f shell, so a state of lower energy, perhaps with a gap, may have been missed."]}, "values": {"volume_Å3_per_atom": 11.05, "density_g_per_cm3": 4.15, "formation_energy_eV_per_atom": -3.113, "band_gap_eV": 0.0, "magnetic_order": "ferromagnetic", "net_spin_moment_μB_per_formula_unit": 0.93, "largest_atomic_spin_moment_μB": 0.31}, "structure": {"cell": {"a": 5.683, "b": 7.014, "c": 7.225, "alpha": 64.27, "beta": 71.09, "gamma": 75.06}, "sites": [["Ti", "2i", 0.1856, 0.0968, 0.263], ["Ti", "2i", 0.1884, 0.0963, 0.7606], ["Ti", "2i", 0.2806, 0.622, 0.5925], ["Ti", "2i", 0.2863, 0.6318, 0.0845], ["O", "2i", 0.0261, 0.1713, 0.5187], ["O", "2i", 0.0855, 0.3842, 0.7605], ["O", "2i", 0.1713, 0.7758, 0.7986], ["O", "2i", 0.2043, 0.9479, 0.0659], ["O", "2i", 0.354, 0.3356, 0.0895], ["O", "2i", 0.396, 0.5349, 0.3443], ["O", "2i", 0.4662, 0.8971, 0.368]], "relaxed_in": "BLYP", "starting_structure": "a measured one from the Crystallography Open Database", "before_relaxation": {"space_group": "P-1", "cell": {"a": 5.594, "b": 6.913, "c": 7.13, "alpha": 64.09, "beta": 70.98, "gamma": 75.32}, "sites": [["Ti", "2i", 0.1813, 0.0987, 0.2582], ["Ti", "2i", 0.1875, 0.1005, 0.7573], ["Ti", "2i", 0.2826, 0.6281, 0.5915], ["Ti", "2i", 0.2828, 0.6319, 0.0892], ["O", "2i", 0.0271, 0.1692, 0.5218], ["O", "2i", 0.0862, 0.3862, 0.7631], ["O", "2i", 0.1762, 0.7792, 0.8001], ["O", "2i", 0.2091, 0.9468, 0.0622], ["O", "2i", 0.3536, 0.3404, 0.083], ["O", "2i", 0.3915, 0.5318, 0.3456], ["O", "2i", 0.4602, 0.8956, 0.373]]}}, "measured": ["Measured at an unlisted temperature: a = 5.594 Å, b = 6.913 Å, c = 7.130 Å, α = 64.09°, β = 70.98° and γ = 75.32° (Hodeau and Marezio, Journal of Solid State Chemistry, 1979; COD 1008049). The relaxed volume is 4.6% larger. In the measured cell, the relaxed fractional coordinates put every atom within 0.05 Å of its measured place."], "notes_on_the_results": {"notes": ["Relaxed Ti₄O₇: space group P-1, 22 atoms in the primitive cell, 11.05 Å³ per atom, 4.15 g/cm³", "Neighbours: Ti1, Ti2, Ti3 and Ti4 have 6 O at 1.88 to 2.20 Å [TiO₆ octahedron, uneven bonds, angles 76 to 105°]. O1, O3 and O4 have 4 Ti at 2.00 to 2.20 Å. O2, O5 and O6 have 3 Ti at 1.88 to 2.05 Å. O7 has 3 Ti (1 at 1.88, 1 at 1.95 and 1 at 2.17 Å). The shortest Ti–Ti distance is 2.88 Å.", "Formation energy: −3.113 eV per atom, from hcp Ti (space group P6_3/mmc) and O₂ molecules.", "Magnetism: undecided, since the lowest states are too close to rank with confidence. One has opposed spins and no net moment, and the results here are for another, which is ferromagnetic, with a net moment of 0.93 μB per formula unit (μ₀M = 0.089 T). The moments within atomic spheres, whose radii are about 0.4 of each atom's shortest bond and so grow with it, are Ti1 0.07, Ti2 0.06, Ti3 0.21, Ti4 0.31 μB.", "No state is clearly lower than this one, of those found from 13 collinear starts. On the structure relaxed from parallel spins, rougher runs with fewer k-points give the states these energies in meV per magnetic atom, by the share of Ti4–Ti4 pairs that are opposed: none at 4.81 Å and all at 5.21 Å, −1.4; parallel, 0; all at 4.81 Å and all at 5.21 Å (0.3 μB on only half of the Ti), +4.7; parallel (0.3 μB on only half of the Ti), +5.6. With the full k-points, and relaxed only where that promised a gain, the best other state lies 1.6 meV per magnetic atom lower. That is within these runs' error, and here parallel spins are shown. The list leaves out the state without moments, which lies at +16.4. The atoms that count as magnetic here are half of the Ti.", "Band gap (BLYP): none, so it is a metal. The density of states at the Fermi level, averaged over about 0.1 eV, is 0.46 per eV per atom. Its spin polarisation is 30%, in favour of the majority spin."]}, "run_times": {"this_calculation": ["The learned potential PET-MAD, first guess at the structure, which DFT may not use (22 atoms): 12 s on 4 vCPUs (AMD EPYC).", "BLYP single point, 2 runs (22 atoms): 6 s (80 k-points, light settings) and 23 s (36 k-points, spin-polarised) on 4 vCPUs (AMD EPYC).", "BLYP single point, 20 runs (spin-polarised): from 13 s to 3.3 min (both of those: 22 atoms, 80 k-points, light settings) on 16 vCPUs, summing to 26 min.", "BLYP relaxation (22 atoms, 175 k-points, spin-polarised, 10 steps): 3.8 min on 16 vCPUs (AMD EPYC).", "BLYP single point with band energies, 2 runs (22 atoms, 480 k-points, spin-polarised): 91 s (bands at 268 k-points) and 2.5 min (bands at 267 k-points) on 16 vCPUs.", "Together these used 9.2 vCPU-hours."]}}